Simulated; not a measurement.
{"formula": "Ag3Sb4F24", "space_group": "I-43d", "property": "phonon spectrum", "method": {"name": "harmonic phonons by finite displacements in r²SCAN", "program": "Our DFT code for the forces and phonopy 4.13 for the interpolation, with our own scripts for the force constants and sums", "known_error": "In our tests of r²SCAN, 11 of 136 crystals with a measured structure had an imaginary mode, and in 7 crystals whose lowest mode was at 20i to 73i cm⁻¹, VASP's lay within 9 cm⁻¹ of it."}, "notes": ["The force constants are from frozen waves at 2 distinct wavevectors, on a superlattice that is at least 12 Å across. The softest waves were calculated again with more k-points. One further wave was calculated apart, and the interpolation doesn't use it.", "The electrons are smeared by 0.15 eV, which weakens any anomaly that comes from the Fermi surface.", "The zone's boundary is listed only where a wave doubles the cell.", "r²SCAN can invent an imaginary mode in a magnetic metal: in our test it gave a stable ferromagnet (hcp Co) a large one, in two programs.", "The k-points can move a metal's low modes far: in our tests a denser mesh raised one by half in one metal, and made a large imaginary one real in another.", "The spectrum is that of this magnetic state, and weak moments that the real metal lacks could hide an instability.", "A negative frequency is an imaginary one.", "The values leave out spin–orbit coupling.", "The remaining notes are on the crystal's structure and ground state.", "Without a U, r²SCAN can turn an insulating oxide or halide with moments into a metal.", "r²SCAN can give a metal moments that are too large, or that the real one lacks, and can choose the wrong order."], "caution": "Some of these results are doubtful; see the notes after them.", "structure": {"cell": {"a": 12.349}, "sites": [["Ag", "12a", 0.375, 0, 0.25], ["Sb", "16c", 0.0621, 0.0621, 0.0621], ["F", "48e", 0.0144, 0.4341, 0.3965], ["F", "48e", 0.0125, 0.1348, 0.1865]], "relaxed_in": "r²SCAN", "starting_structure": "a calculated one from the Materials Project"}, "values": {"has_imaginary_modes": null, "highest_frequency_cm-1": 655, "optical_frequencies_at_gamma_cm-1": [-13, -13, -13, 14, 14, 14, 19, 19, 24, 24, 25, 25, 25, 28, 29, 29, 29, 37, 37, 37, 45, 45, 45, 59, 59, 63, 63, 63, 63, 63, 63, 63, 67, 77, 77, 77, 81, 81, 81, 84, 84, 84, 87, 87, 88, 88, 88, 95, 95, 102, 112, 131, 131, 131, 132, 132, 132, 138, 138, 138, 142, 142, 142, 169, 169, 169, 170, 170, 176, 176, 178, 178, 178, 180, 180, 180, 187, 189, 189, 189, 190, 195, 195, 195, 196, 196, 196, 242, 242, 242, 243, 243, 243, 256, 256, 256, 258, 258, 258, 258, 261, 265, 265, 265, 270, 270, 270, 270, 270, 271, 277, 277, 277, 278, 278, 278, 278, 278, 281, 281, 281, 283, 283, 284, 284, 284, 291, 296, 296, 296, 296, 296, 300, 300, 300, 514, 514, 521, 521, 521, 525, 525, 529, 529, 529, 550, 550, 550, 552, 552, 552, 609, 609, 609, 610, 610, 610, 610, 617, 632, 632, 632, 634, 634, 634, 636, 636, 636, 642, 642, 644, 644, 644, 644, 646, 646, 646, 650, 650, 651, 654, 654, 654], "frequencies_at_zone_boundary_cm-1": {"H": [12, 12, 12, 12, 12, 12, 14, 14, 14, 14, 26, 26, 26, 26, 26, 26, 27, 27, 36, 36, 36, 36, 36, 36, 39, 39, 63, 63, 63, 63, 63, 63, 75, 75, 75, 75, 75, 75, 76, 76, 76, 76, 84, 84, 84, 84, 84, 84, 92, 92, 92, 92, 92, 92, 130, 130, 136, 136, 136, 136, 139, 139, 139, 139, 139, 139, 170, 170, 170, 170, 170, 170, 178, 178, 178, 178, 178, 178, 184, 184, 184, 184, 192, 192, 196, 196, 196, 196, 196, 196, 243, 243, 243, 243, 253, 253, 253, 253, 253, 253, 257, 257, 259, 259, 259, 259, 259, 259, 274, 274, 274, 274, 274, 274, 281, 281, 281, 281, 281, 281, 285, 285, 285, 285, 285, 285, 285, 285, 285, 285, 286, 286, 298, 298, 298, 298, 298, 298, 518, 518, 518, 518, 518, 518, 540, 540, 540, 540, 540, 540, 548, 548, 548, 548, 609, 609, 609, 609, 609, 609, 614, 614, 632, 632, 632, 632, 637, 637, 637, 637, 637, 637, 643, 643, 643, 643, 643, 643, 647, 647, 653, 653, 653, 653, 653, 653]}, "dispersion_cm-1": {"(ζ, 0, 0)": {"ζ = 0": [-13, -13, -13, 0, 0, 0, 14, 14, 14, 19, 19, 24, 24, 25, 25, 25, 28, 29, 29, 29, 37, 37, 37, 45, 45, 45, 59, 59, 63, 63, 63, 63, 63, 63, 63, 67, "…", 644, 644, 644, 646, 646, 646, 650, 650, 651, 654, 654, 654], "ζ = 1/2*": [-22, -22, -17, -7, 10, 10, 17, 18, 18, 21, 26, 27, 28, 28, 31, 31, 35, 35, 37, 38, 38, "…", 650, 650, 653, 653, 653, 653], "ζ = 7/12*": [-22, -22, -16, -8, 11, 11, 19, 19, 19, 22, 26, 28, 29, 29, 30, 32, 34, 34, 37, 37, 37, 43, "…", 649, 650, 653, 653, 653, 653], "ζ = 1": [12, 12, 12, 12, 12, 12, 14, 14, 14, 14, 26, 26, 26, 26, 26, 26, 27, 27, 36, 36, 36, 36, 36, 36, 39, 39, 63, 63, 63, 63, 63, 63, 75, 75, 75, 75, 75, 75, 76, 76, 76, 76, 85, 85, 85, 85, 85, 85, 92, 92, 92, 92, 92, 92, 130, 130, 136, 136, 136, 136, 139, 139, 139, 139, 139, 139, 170, 170, 170, 170, 170, 170, "…", 632, 632, 632, 632, 637, 637, 637, 637, 637, 637, 643, 643, 643, 643, 643, 643, 647, 647, 653, 653, 653, 653, 653, 653]}, "(ζ, ζ, 0)": {"ζ = 0": [-13, -13, -13, 0, 0, 0, 14, 14, 14, 19, 19, 24, 24, 25, 25, 25, 28, 29, 29, 29, 37, 37, 37, 45, 45, 45, 59, 59, 63, 63, 63, 63, 63, 63, 63, 67, "…", 644, 644, 644, 646, 646, 646, 650, 650, 651, 654, 654, 654], "ζ = 1/4*": [-22, -17, -12, -11, 13, 14, 17, 20, 22, 22, 24, 25, 26, 27, 29, "…", 650, 651, 653, 653, 654], "ζ = 5/12*": [-25, -23, -7, 5, 8, 13, 23, 24, 26, 26, 27, 29, 30, 32, 33, "…", 650, 651, 652, 653, 654], "ζ = 1/2*": [-25, -25, -2, -2, 12, 12, 24, 24, 27, 27, 28, 28, 32, 32, 34, 34, 35, 35, 41, 41, 44, 44, 46, 46, 50, 50, 53, 53, 55, 55, "…", 647, 647, 648, 648, 649, 649, 651, 651, 654, 654]}, "(ζ, ζ, ζ)": {"ζ = 0": [-13, -13, -13, 0, 0, 0, 14, 14, 14, 19, 19, 24, 24, 25, 25, 25, 28, 29, 29, 29, 37, 37, 37, 45, 45, 45, 59, 59, 63, 63, 63, 63, 63, 63, 63, 67, "…", 644, 644, 644, 646, 646, 646, 650, 650, 651, 654, 654, 654], "ζ = 1/4*": [-20, -20, -9, 5, 17, 17, 20, 20, 21, 25, 25, 25, 29, 29, 31, 32, 32, 34, 37, 37, 37, 41, 41, "…", 648, 650, 650, 651, 653, 653, 654], "ζ = 1/2": [13, 13, 13, 13, 21, 21, 23, 23, 32, 32, 32, 32, 37, 37, 37, 37, 38, 38, 42, 42, 42, 42, 44, 44, 48, 48, 50, 50, 50, 50, 55, 55, 55, 55, 62, 62, 64, 64, 67, 67, 67, 67, 85, 85, "…", 641, 641, 641, 641, 643, 643, 649, 649, 649, 649, 650, 650, 652, 652, 652, 652], "ζ = 1": [12, 12, 12, 12, 12, 12, 14, 14, 14, 14, 26, 26, 26, 26, 26, 26, 27, 27, 36, 36, 36, 36, 36, 36, 39, 39, 63, 63, 63, 63, 63, 63, 75, 75, 75, 75, 75, 75, 76, 76, 76, 76, 85, 85, 85, 85, 85, 85, 92, 92, 92, 92, 92, 92, 130, 130, 136, 136, 136, 136, 139, 139, 139, 139, 139, 139, 170, 170, 170, 170, 170, 170, "…", 632, 632, 632, 632, 637, 637, 637, 637, 637, 637, 643, 643, 643, 643, 643, 643, 647, 647, 653, 653, 653, 653, 653, 653]}}, "density_of_states": {"bin_width_cm-1": 40, "percent_of_modes": [9, 12, 6, 6, 13, 0, 16, 10, 0, 0, 0, 0, 1, 7, 0, 10, 8], "percent_imaginary": 1.8}, "mean_frequency_cm-1": null, "zero_point_energy_meV_per_atom": null, "vibrational_entropy_J_per_K_mol_atoms": null, "isochoric_heat_capacity_J_per_K_mol_atoms": null}, "ground_state": {"method": "r²SCAN", "program": "our DFT code", "energy_above_hull_meV_per_atom": 0, "magnetic_order": "ferromagnetic"}, "notes_on_the_results": {"notes": ["It isn't settled whether any mode is imaginary. The lowest calculated mode is 13i cm⁻¹ at Γ. That mode's stiffness is within the calculation's noise of zero. It has 53% of its kinetic energy on F, 30% on Sb and 17% on Ag. F moves furthest.", "The sums over the modes don't count as values, since they need every mode to be real, which is in doubt. With every imaginary mode, which is 1.8% of all, taken as a real one of the same size, the sums over the zone give a mean frequency of 273 cm⁻¹, a zero-point energy of 50.8 meV per atom, and at 298 K an entropy of 30.9 and a heat capacity of 20.7 J/(K·mol of atoms). The lowest gap in the spectrum runs from 112 to 126 cm⁻¹.", "It's calculated as a metal, without LO–TO splitting, so if the real crystal has a gap, the top of each band of modes may be too low.", "The forces are those of its calculated ferromagnetic order at 0 K.", "The dispersion's lines are in the reciprocal axes of the conventional cell, and run from Γ up to the wave that doubles the primitive cell. A point with * is interpolated, which is least sure for the lowest branches, and can make a real mode imaginary. A mode with * that lies below the lowest calculated one may be the interpolation's own error. Only the lowest and the highest modes are listed, and … stands for the rest.", "The remaining notes are on the crystal's structure and ground state.", "The Ag ions lie on a symmetry axis and, by a rough count from the net moment, may have their d level partly filled. Uniform strains that split it led to no clearly lower state, but no run started from a Jahn–Teller distortion that alternates from ion to ion. So r²SCAN could have missed a gap that needs such a distortion, or an order of the orbitals or charges.", "The ground state's Fermi level lies about 0.3 eV above a gap of about 0.4 eV, with 4 electrons between them for every 62 atoms, and less than 0.1 eV below a gap of about 2.7 eV, with 2 holes between them for every 62 atoms. A functional without exact exchange, or a high symmetry, can spread out a carrier that the real crystal traps."]}, "run_times": {"this_property": ["Our DFT code, r²SCAN single point, 43 runs (spin-polarised): from 85 s (62 atoms, 54 k-points) to 13 min (124 atoms, 3×3×3 k-mesh) on 16 vCPUs (AMD EPYC), summing to 5.1 h.", "Our DFT code, r²SCAN single point, 16 runs (spin-polarised): from 8.7 min (124 atoms, 54 k-points) to 30 min (248 atoms, 16 k-points) on 32 vCPUs, summing to 3.4 h.", "phonopy, phonon spectrum and thermal properties from given force constants (62 atoms): 2 s on 4 vCPUs (Intel Xeon).", "phonopy, phonon density of states from given force constants (62 atoms): 3 s on 4 vCPUs (AMD EPYC).", "phonopy, phonon dispersion from given force constants (62 atoms): 2 s on 4 vCPUs (AMD EPYC).", "Together these used 190 vCPU-hours."]}}